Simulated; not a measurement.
{"material": "TiSi on Ga₂AsSb(110)", "family": "semiconductors under one contact", "design": {"semiconductor": "Ga2AsSb", "face": "(110)", "contact": "TiSi"}, "name": "TiSi on Ga₂AsSb(110)", "semiconductor": "Ga2AsSb", "semiconductor_face": "(110)", "contact": "TiSi", "contact_structure": "FeB type", "contact_space_group": "Pnma", "spin": "none, so any magnetic order is left out", "terminating_element": null, "segregated_element": null, "method": "Periodic cells of alternating semiconductor and contact, each with two interfaces and its own orientation of the contact, which takes the strain. The learned potential PET-MAD chose each cell's endings and arrangement. Our DFT code then relaxed all but the semiconductor's middle in r²SCAN (PAW, 480 eV). A barrier joins r²SCAN's Fermi level to the bulk's HSE06 band edges through the electrostatic potential in that middle, with spin–orbit coupling in the valence edge. It and the interface energy are means of the cell's two interfaces. The interface energy is against the bulk semiconductor and the strained contact, whose strain energy is the learned potential's, at the chemical potentials given, which are in the middle of any range that is left free, and against the pure element for any added atoms. That with no reservoir has each cell at the potentials that favour it least, of those that the two crystals allow with the difference between the two mixed elements held as given. A relaxation has settled once its forces are under 0.12 eV/Å and the next step promises under 0.03 eV, or once they are under 0.35 eV/Å and two steps have gained under 0.03 eV.", "check_against_measurements": {"summary": "The calculated electron barriers were compared with 84 published values, for cleanly laid metals and a few silicides on 16 semiconductors, and their difference between two semiconductors under one contact was 0.42 eV off (root mean square), or 0.38 eV without two partly finished cases. Diamond, SiC, GaN and ZnO were then set aside, as their barriers had been 0.6 to 1.2 eV off in separate checks of changing the contact, and on the other eleven it was 0.30 eV off, against 0.58 eV for predicting none, with barriers that were 0.16 eV too low on average, and nearly 0.4 eV on ZnS, ZnTe and CdTe. The difference between two contacts on one III–V crystal was worse than predicting none, and so was that between two nitrides or other such compounds on Si or Ge. On Ge, counting a later comparison, six of the seven contacts that were calculated under 0.35 eV measure 0.49 to 0.60. The ordered alloys, InAs, GaSb, AlSb, AlP, BP, BAs, BeTe, CdSe, the polar faces of CdS, compound contacts on any of these but Si and Ge, hole barriers, interface energies and the effect of changing the face are unchecked.", "properties": {"electron barrier": {"bar": "missed, with an error in a change of 0.42 eV, against a bar of 0.40 and 1.50 for predicting no change, once two partly finished cases are counted", "least_change_taken_as_resolved": "0.45 eV"}}, "failed": {"a barrier's change between two contacts on one III–V crystal": "an error in a change of 0.22 eV, against a bar of 0.40 and 0.17 for predicting no change", "a barrier's change between two nitrides or other such compounds on Si or Ge": "an error in a change of 0.36 eV, against a bar of 0.40 and 0.26 for predicting no change"}}, "notes": ["arsenic's chemical potential is against its layers as r²SCAN relaxed them, which lie much further apart than in grey arsenic", "every interface is clean and at 0 K; the search lets the outer 3 to 4 Å of each crystal mix, which for a reactive metal can take up most or all of the contact, as that may be only 11 Å thick", "the search is short and can miss the lowest arrangement, and the barriers have no image lowering or band bending", "the k-mesh is shifted to leave out the zone's centre, so states at a band's very edge aren't sampled; a negative barrier means that the Fermi level lies in the band, and its size is rough", "VASP supplied the band edges' small steps from the k-mesh to the true extrema, and the spin–orbit shift", "the two mixed elements' chemical potentials differ as the energies of formation of GaAs and GaSb do, or as nearly as the contact allows", "Ga₂AsSb is an ordered crystal, which stands for the alloy with equal parts", "a parent compound's calculated gap is 0.2 to 0.4 eV too narrow, so this crystal's is probably narrower than the real alloy's"], "caution": "Some of these results are doubtful; see the notes after them.", "electron_barrier_eV": 0.06, "hole_barrier_eV": 0.35, "hse06_band_gap_eV": 0.41, "interface_energy_J_per_m2": 1.01, "interface_energy_with_no_reservoir_J_per_m2": 1.7, "values_are": "means over the cells", "cells_without_a_result": 0, "barrier_standard_error_eV": 0.08, "barrier_standard_error_is": "from the difference between a cell's two interfaces", "chemical_potentials_against_the_elements_eV": {"Ga": -0.2, "As": -0.63, "Sb": -0.2, "Ti": -0.8, "Si": -0.8}, "cells": [{"contact_face": "(100)", "contact_strains_percent": [2.5, -0.4], "area_angstrom2": 74.0, "formula": "As21Ga38Sb17Si40Ti48", "electron_barrier_eV": 0.11, "hole_barrier_eV": 0.3, "interface_energy_J_per_m2": 1.0, "rough_electron_barriers_at_the_semiconductors_upper_and_lower_faces_from_the_field_in_its_middle_eV": [0.33, -0.11], "k_mesh": [4, 4, 1], "largest_force_eV_per_angstrom": 0.052, "relaxation_settled": true, "thickest_mixed_layer_angstrom": 0.0, "contact_atoms": 88, "contact_atoms_over_3.6_angstrom_from_the_semiconductors": 67, "structure_from_the_learned_potential": {"lattice_angstrom": [[4.176, 5.905, 0.0], [-8.351, 5.905, 0.0], [0.943, -0.931, 43.996]], "species": ["Ti", "Ti", "Ti", "Ti", "Si", "Si", "Si", "Si", "Si", "Si", "Si", "Si", "Ti", "Ti", "Ti", "Ti", "Ti", "Ti", "Ti", "Ti", "Ga", "As", "Ga", "Ga", "As", "Ga", "As", "Ga", "Sb", "Sb", "Ga", "Sb", "Ga", "As", "As", "Ga", "Ga", "As", "Ga", "Ga", "Ga", "Ga", "Sb", "Sb", "Sb", "As", "Ga", "As", "Ga", "As", "Ga", "Ga", "Sb", "Ga", "Sb", "Ga", "Sb", "As", "Ga", "As", "Ga", "As", "Ga", "Ga", "Sb", "Ga", "Sb", "Ga", "Sb", "As", "Ga", "As", "Ga", "As", "Ga", "Ga", "Sb", "Ga", "Sb", "Ga", "Sb", "As", "As", "Ga", "As", "Ga", "Ga", "Ga", "Sb", "Sb", "Ga", "Ga", "As", "Ga", "As", "As", "Ti", "Ti", "Ti", "Ti", "Ti", "Ti", "Ti", "Ti", "Si", "Si", "Si", "Si", "Si", "Si", "Si", "Si", "Ti", "Ti", "Ti", "Ti", "Ti", "Ti", "Ti", "Ti", "Si", "Si", "Si", "Si", "Si", "Si", "Si", "Si", "Ti", "Ti", "Ti", "Ti", "Ti", "Ti", "Ti", "Ti", "Si", "Si", "Si", "Si", "Si", "Si", "Si", "Si", "Ti", "Ti", "Ti", "Ti", "Ti", "Ti", "Ti", "Ti", "Si", "Si", "Si", "Si", "Si", "Si", "Si", "Si", "Ti", "Ti", "Ti", "Ti"], "cartesian_positions_angstrom": [[0.201, 4.571, -18.319], [-3.96, 7.55, -18.317], [-1.868, 1.656, -18.317], [-1.89, 10.469, -18.313], [-5.986, 8.979, -17.467], [-1.782, 5.997, -17.465], [-3.919, 11.896, -17.46], [-3.873, 3.073, -17.447], [2.184, 5.406, -16.929], [-4.047, 5.405, -16.912], [-1.963, 8.298, -16.861], [0.108, 2.437, -16.812], [-6.087, 6.804, -16.186], [0.229, 6.826, -16.055], [-3.998, 9.725, -16.027], [-1.852, 3.906, -15.973], [-5.043, 3.901, -15.165], [1.286, 3.928, -15.126], [3.297, 6.728, -15.11], [-2.851, 6.653, -15.049], [-6.865, 5.533, -14.108], [-0.552, 5.37, -14.078], [1.236, 8.218, -14.058], [-5.19, 7.918, -14.044], [-5.065, 10.502, -13.532], [-2.75, 8.893, -13.553], [-3.579, 4.712, -13.383], [-0.071, 5.913, -11.606], [-6.146, 7.278, -11.596], [2.069, 7.45, -11.625], [-4.216, 11.732, -11.421], [-2.126, 7.56, -11.366], [-4.036, 5.788, -11.17], [-0.009, 4.447, -9.525], [-4.204, 10.353, -9.362], [-6.276, 8.949, -9.486], [-2.058, 3.043, -9.436], [-4.133, 4.386, -9.216], [-2.097, 9.058, -9.272], [0.018, 5.773, -7.352], [-4.182, 11.724, -7.278], [-4.175, 5.846, -7.235], [-6.275, 7.404, -7.346], [2.092, 7.378, -7.335], [-2.068, 7.368, -7.288], [-4.176, 4.429, -5.22], [-2.088, 8.96, -5.22], [-4.176, 10.334, -5.22], [2.088, 3.055, -5.22], [0.0, 4.429, -5.22], [-2.088, 3.055, -5.22], [-4.176, 5.803, -3.132], [-2.088, 7.381, -3.132], [-4.176, 11.708, -3.132], [-6.264, 7.381, -3.132], [0.0, 5.803, -3.132], [2.088, 7.381, -3.132], [-4.176, 4.429, -1.044], [-2.088, 8.96, -1.044], [-4.176, 10.334, -1.044], [2.088, 3.055, -1.044], [0.0, 4.429, -1.044], [-2.088, 3.055, -1.044], [-4.176, 5.803, 1.044], [-2.088, 7.381, 1.044], [-4.176, 11.708, 1.044], [-6.264, 7.381, 1.044], [0.0, 5.803, 1.044], [2.088, 7.381, 1.044], [-4.176, 4.429, 3.132], [-2.088, 8.96, 3.132], [-4.176, 10.334, 3.132], [2.088, 3.055, 3.132], [0.0, 4.429, 3.132], [-2.088, 3.055, 3.132], [-4.176, 5.803, 5.22], [-2.088, 7.381, 5.22], [-4.176, 11.708, 5.22], [-6.264, 7.381, 5.22], [0.0, 5.803, 5.22], [2.088, 7.381, 5.22], [-4.323, 4.332, 7.194], [-0.038, 4.419, 7.288], [2.11, 3.222, 7.203], [-4.125, 10.442, 7.322], [-2.164, 3.149, 7.19], [-2.323, 8.639, 7.656], [-3.84, 6.262, 8.625], [-5.608, 8.094, 9.513], [1.87, 7.812, 9.54], [-3.872, 11.472, 9.66], [-0.327, 4.836, 9.731], [-1.994, 8.145, 10.736], [0.141, 2.193, 10.646], [-3.978, 5.136, 10.86], [2.121, 5.075, 10.841], [-4.097, 9.508, 11.587], [0.087, 6.717, 11.592], [-6.177, 6.466, 11.597], [-1.958, 3.719, 11.637], [-3.005, 6.66, 12.635], [-0.942, 9.574, 12.599], [3.207, 6.6, 12.643], [1.105, 3.639, 12.677], [-5.062, 7.999, 13.368], [-2.967, 10.935, 13.397], [-0.854, 5.13, 13.395], [1.232, 8.061, 13.396], [-7.278, 7.358, 14.008], [-5.196, 10.326, 14.014], [-3.088, 4.465, 14.036], [-0.995, 7.428, 14.039], [-0.933, 2.926, 14.853], [1.155, 5.88, 14.857], [-3.045, 8.815, 14.872], [-5.126, 5.866, 14.872], [-4.077, 11.765, 15.852], [0.112, 8.832, 15.868], [-6.167, 8.809, 15.846], [-1.98, 5.88, 15.865], [-2.06, 10.349, 16.701], [2.122, 7.402, 16.698], [-4.15, 7.397, 16.704], [0.032, 4.45, 16.697], [2.272, 5.072, 17.287], [-1.903, 8.03, 17.298], [0.186, 2.121, 17.288], [-3.991, 5.079, 17.299], [-4.064, 9.553, 18.143], [0.117, 6.603, 18.142], [-6.153, 6.599, 18.143], [-1.971, 3.65, 18.142], [3.246, 6.601, 19.125], [-0.93, 9.555, 19.131], [1.157, 3.648, 19.125], [-3.018, 6.603, 19.132], [-2.948, 10.981, 19.976], [1.23, 8.03, 19.975], [-5.036, 8.028, 19.975], [-0.858, 5.078, 19.974], [-5.191, 10.354, 20.567], [-1.013, 7.402, 20.571], [-7.278, 7.401, 20.569], [-3.101, 4.449, 20.568], [-3.033, 8.825, 21.417], [1.147, 5.873, 21.415], [-5.119, 5.871, 21.416], [-0.942, 2.922, 21.414], [-4.076, 11.776, 22.402], [0.103, 8.826, 22.404], [-6.162, 8.828, 22.401], [-1.988, 5.87, 22.404], [-2.057, 10.355, 23.255], [2.12, 7.402, 23.248], [-4.152, 7.396, 23.252], [0.033, 4.452, 23.25], [2.272, 5.082, 23.85], [-1.903, 8.026, 23.836], [0.188, 2.125, 23.837], [-3.992, 5.075, 23.851], [-4.063, 9.552, 24.68], [0.12, 6.608, 24.692], [-6.16, 6.601, 24.704], [-1.966, 3.649, 24.687]]}, "structure_relaxed_in_r2scan": {"lattice_angstrom": [[4.176, 5.905, 0.0], [-8.351, 5.905, 0.0], [0.941, -0.923, 43.902]], "species": ["Ti", "Ti", "Ti", "Ti", "Si", "Si", "Si", "Si", "Si", "Si", "Si", "Si", "Ti", "Ti", "Ti", "Ti", "Ti", "Ti", "Ti", "Ti", "Ga", "As", "Ga", "Ga", "As", "Ga", "As", "Ga", "Sb", "Sb", "Ga", "Sb", "Ga", "As", "As", "Ga", "Ga", "As", "Ga", "Ga", "Ga", "Ga", "Sb", "Sb", "Sb", "As", "Ga", "As", "Ga", "As", "Ga", "Ga", "Sb", "Ga", "Sb", "Ga", "Sb", "As", "Ga", "As", "Ga", "As", "Ga", "Ga", "Sb", "Ga", "Sb", "Ga", "Sb", "As", "Ga", "As", "Ga", "As", "Ga", "Ga", "Sb", "Ga", "Sb", "Ga", "Sb", "As", "As", "Ga", "As", "Ga", "Ga", "Ga", "Sb", "Sb", "Ga", "Ga", "As", "Ga", "As", "As", "Ti", "Ti", "Ti", "Ti", "Ti", "Ti", "Ti", "Ti", "Si", "Si", "Si", "Si", "Si", "Si", "Si", "Si", "Ti", "Ti", "Ti", "Ti", "Ti", "Ti", "Ti", "Ti", "Si", "Si", "Si", "Si", "Si", "Si", "Si", "Si", "Ti", "Ti", "Ti", "Ti", "Ti", "Ti", "Ti", "Ti", "Si", "Si", "Si", "Si", "Si", "Si", "Si", "Si", "Ti", "Ti", "Ti", "Ti", "Ti", "Ti", "Ti", "Ti", "Si", "Si", "Si", "Si", "Si", "Si", "Si", "Si", "Ti", "Ti", "Ti", "Ti"], "cartesian_positions_angstrom": [[0.207, 4.562, -18.291], [-3.961, 7.543, -18.278], [-1.861, 1.635, -18.288], [-1.882, 10.471, -18.278], [-5.995, 8.969, -17.459], [-1.775, 5.991, -17.456], [-3.927, 11.882, -17.459], [-3.868, 3.072, -17.438], [2.187, 5.393, -16.918], [-4.035, 5.396, -16.895], [-1.941, 8.283, -16.847], [0.117, 2.421, -16.814], [-6.084, 6.775, -16.194], [0.249, 6.822, -16.05], [-4.017, 9.705, -16.008], [-1.837, 3.896, -15.961], [-5.053, 3.916, -15.15], [1.265, 3.922, -15.132], [3.29, 6.735, -15.119], [-2.824, 6.649, -15.022], [-6.911, 5.54, -14.145], [-0.554, 5.385, -14.09], [1.264, 8.233, -14.036], [-5.228, 7.904, -14.041], [-5.09, 10.523, -13.528], [-2.781, 8.918, -13.565], [-3.556, 4.686, -13.378], [-0.067, 5.883, -11.621], [-6.148, 7.296, -11.597], [2.07, 7.429, -11.622], [-4.207, 11.726, -11.431], [-2.113, 7.558, -11.396], [-4.032, 5.799, -11.163], [-0.023, 4.443, -9.515], [-4.2, 10.369, -9.347], [-6.269, 8.96, -9.496], [-2.076, 3.035, -9.442], [-4.135, 4.394, -9.208], [-2.098, 9.065, -9.301], [0.009, 5.769, -7.355], [-4.181, 11.733, -7.27], [-4.172, 5.848, -7.231], [-6.271, 7.416, -7.352], [2.087, 7.381, -7.336], [-2.069, 7.383, -7.303], [-4.176, 4.429, -5.22], [-2.088, 8.96, -5.22], [-4.176, 10.334, -5.22], [2.088, 3.055, -5.22], [0.0, 4.429, -5.22], [-2.088, 3.055, -5.22], [-4.176, 5.803, -3.132], [-2.088, 7.381, -3.132], [-4.176, 11.708, -3.132], [-6.264, 7.381, -3.132], [0.0, 5.803, -3.132], [2.088, 7.381, -3.132], [-4.176, 4.429, -1.044], [-2.088, 8.96, -1.044], [-4.176, 10.334, -1.044], [2.088, 3.055, -1.044], [0.0, 4.429, -1.044], [-2.088, 3.055, -1.044], [-4.176, 5.803, 1.044], [-2.088, 7.381, 1.044], [-4.176, 11.708, 1.044], [-6.264, 7.381, 1.044], [0.0, 5.803, 1.044], [2.088, 7.381, 1.044], [-4.176, 4.429, 3.132], [-2.088, 8.96, 3.132], [-4.176, 10.334, 3.132], [2.088, 3.055, 3.132], [0.0, 4.429, 3.132], [-2.088, 3.055, 3.132], [-4.176, 5.803, 5.22], [-2.088, 7.381, 5.22], [-4.176, 11.708, 5.22], [-6.264, 7.381, 5.22], [0.0, 5.803, 5.22], [2.088, 7.381, 5.22], [-4.332, 4.314, 7.183], [-0.054, 4.433, 7.29], [2.087, 3.223, 7.209], [-4.148, 10.442, 7.324], [-2.161, 3.13, 7.21], [-2.404, 8.584, 7.704], [-3.889, 6.226, 8.652], [-5.585, 8.12, 9.533], [1.836, 7.829, 9.577], [-3.857, 11.472, 9.677], [-0.333, 4.868, 9.764], [-1.968, 8.154, 10.72], [0.149, 2.173, 10.617], [-3.952, 5.124, 10.848], [2.141, 5.075, 10.859], [-4.085, 9.519, 11.605], [0.096, 6.723, 11.605], [-6.154, 6.453, 11.62], [-1.944, 3.716, 11.658], [-2.99, 6.676, 12.631], [-0.936, 9.598, 12.626], [3.189, 6.605, 12.675], [1.084, 3.627, 12.669], [-5.05, 7.992, 13.39], [-2.97, 10.938, 13.42], [-0.846, 5.133, 13.42], [1.231, 8.071, 13.421], [-7.27, 7.352, 14.03], [-5.193, 10.313, 14.044], [-3.073, 4.47, 14.068], [-0.99, 7.428, 14.067], [-0.92, 2.922, 14.864], [1.168, 5.885, 14.864], [-3.043, 8.811, 14.89], [-5.12, 5.863, 14.888], [-4.072, 11.766, 15.888], [0.115, 8.834, 15.894], [-6.159, 8.806, 15.879], [-1.971, 5.879, 15.891], [-2.059, 10.348, 16.703], [2.123, 7.401, 16.704], [-4.145, 7.394, 16.708], [0.036, 4.45, 16.697], [2.27, 5.074, 17.295], [-1.905, 8.035, 17.308], [0.18, 2.125, 17.297], [-3.994, 5.082, 17.306], [-4.066, 9.556, 18.125], [0.113, 6.608, 18.127], [-6.158, 6.599, 18.125], [-1.973, 3.66, 18.124], [3.237, 6.604, 19.132], [-0.939, 9.563, 19.14], [1.152, 3.656, 19.13], [-3.024, 6.607, 19.14], [-2.955, 10.984, 19.958], [1.226, 8.035, 19.953], [-5.043, 8.032, 19.954], [-0.86, 5.08, 19.953], [-5.188, 10.35, 20.548], [-1.01, 7.397, 20.552], [-7.276, 7.398, 20.546], [-3.098, 4.446, 20.551], [-3.029, 8.82, 21.374], [1.151, 5.873, 21.367], [-5.116, 5.868, 21.369], [-0.936, 2.921, 21.368], [-4.077, 11.78, 22.375], [0.104, 8.825, 22.378], [-6.164, 8.828, 22.374], [-1.984, 5.87, 22.378], [-2.056, 10.35, 23.202], [2.121, 7.399, 23.205], [-4.149, 7.392, 23.2], [0.036, 4.452, 23.199], [2.27, 5.08, 23.794], [-1.908, 8.03, 23.79], [0.183, 2.127, 23.784], [-3.996, 5.076, 23.797], [-4.067, 9.55, 24.595], [0.113, 6.613, 24.63], [-6.168, 6.602, 24.623], [-1.971, 3.659, 24.609]]}}, {"contact_face": "(110)", "contact_strains_percent": [2.5, -2.9], "area_angstrom2": 74.0, "formula": "As18Ga36Sb18Si31Ti37", "electron_barrier_eV": 0.09, "hole_barrier_eV": 0.32, "interface_energy_J_per_m2": 1.12, "rough_electron_barriers_at_the_semiconductors_upper_and_lower_faces_from_the_field_in_its_middle_eV": [0.02, 0.16], "k_mesh": [4, 4, 1], "largest_force_eV_per_angstrom": 0.082, "relaxation_settled": true, "thickest_mixed_layer_angstrom": 1.1, "contact_atoms": 68, "contact_atoms_over_3.6_angstrom_from_the_semiconductors": 41, "structure_from_the_learned_potential": {"lattice_angstrom": [[4.176, 5.905, 0.0], [-8.351, 5.905, 0.0], [3.475, -3.73, 38.149]], "species": ["Ti", "Ti", "Si", "Si", "Si", "Si", "Ti", "Ti", "Ti", "Ti", "Si", "Ga", "Si", "Si", "Ti", "Ti", "Ti", "Ti", "As", "Ga", "Sb", "Sb", "Ga", "Sb", "As", "As", "Ga", "As", "Ga", "Ga", "Ga", "Ga", "Ga", "Sb", "Sb", "Sb", "As", "Ga", "As", "Ga", "As", "Ga", "Ga", "Sb", "Ga", "Sb", "Ga", "Sb", "As", "Ga", "As", "Ga", "As", "Ga", "Ga", "Sb", "Ga", "Sb", "Ga", "Sb", "As", "Ga", "As", "Ga", "As", "Ga", "Ga", "Sb", "Ga", "Sb", "Ga", "Sb", "As", "As", "Ga", "Ga", "Ga", "As", "Ga", "Ga", "Sb", "Sb", "Sb", "Ga", "Ga", "Ti", "Ga", "As", "As", "Ga", "Ti", "Ti", "Ti", "Ti", "Si", "Si", "Si", "Si", "Ti", "Ti", "Ti", "Ti", "Si", "Si", "Si", "Si", "Ti", "Ti", "Ti", "Ti", "Si", "Si", "Si", "Si", "Ti", "Ti", "Ti", "Ti", "Si", "Si", "Si", "Si", "Ti", "Ti", "Ti", "Ti", "Si", "Si", "Si", "Si", "Ti", "Ti", "Ti", "Ti", "Si", "Si", "Si", "Si", "Ti", "Ti"], "cartesian_positions_angstrom": [[-3.34, 4.23, -15.978], [-7.549, 7.185, -15.934], [-5.09, 6.322, -15.6], [-0.917, 3.37, -15.52], [-0.652, 8.209, -15.34], [-4.832, 11.153, -15.175], [-2.234, 10.204, -15.0], [1.89, 7.297, -14.857], [-2.772, 7.218, -14.407], [1.317, 4.307, -14.337], [-0.258, 6.334, -13.942], [-4.558, 9.145, -13.696], [-4.144, 5.217, -13.658], [0.015, 2.295, -13.534], [-5.999, 7.038, -13.405], [-1.705, 4.405, -13.341], [-0.346, 8.779, -12.923], [-4.529, 11.668, -12.555], [-2.493, 10.176, -12.492], [0.94, 5.044, -11.769], [-2.117, 1.972, -11.778], [-1.881, 6.879, -11.563], [-4.397, 6.011, -11.25], [-6.852, 7.291, -10.934], [-4.257, 10.408, -9.602], [-4.232, 4.404, -9.359], [-2.196, 8.929, -9.531], [0.094, 4.562, -9.368], [-2.01, 3.219, -9.403], [-6.257, 9.078, -9.1], [-4.202, 11.623, -7.394], [-4.172, 5.786, -7.282], [0.02, 5.9, -7.269], [-2.116, 7.404, -7.352], [2.141, 7.428, -7.367], [-6.285, 7.303, -7.208], [-4.176, 4.429, -5.22], [-2.088, 8.96, -5.22], [-4.176, 10.334, -5.22], [2.088, 3.055, -5.22], [0.0, 4.429, -5.22], [-2.088, 3.055, -5.22], [-4.176, 5.803, -3.132], [-2.088, 7.381, -3.132], [-4.176, 11.708, -3.132], [-6.264, 7.381, -3.132], [0.0, 5.803, -3.132], [2.088, 7.381, -3.132], [-4.176, 4.429, -1.044], [-2.088, 8.96, -1.044], [-4.176, 10.334, -1.044], [2.088, 3.055, -1.044], [0.0, 4.429, -1.044], [-2.088, 3.055, -1.044], [-4.176, 5.803, 1.044], [-2.088, 7.381, 1.044], [-4.176, 11.708, 1.044], [-6.264, 7.381, 1.044], [0.0, 5.803, 1.044], [2.088, 7.381, 1.044], [-4.176, 4.429, 3.132], [-2.088, 8.96, 3.132], [-4.176, 10.334, 3.132], [2.088, 3.055, 3.132], [0.0, 4.429, 3.132], [-2.088, 3.055, 3.132], [-4.176, 5.803, 5.22], [-2.088, 7.381, 5.22], [-4.176, 11.708, 5.22], [-6.264, 7.381, 5.22], [0.0, 5.803, 5.22], [2.088, 7.381, 5.22], [-4.173, 4.219, 7.033], [0.092, 4.423, 7.243], [-1.963, 3.056, 7.289], [-2.234, 8.967, 7.342], [-6.2, 8.905, 7.388], [-4.238, 10.423, 7.536], [-4.005, 5.535, 8.957], [0.079, 5.947, 9.153], [-6.209, 7.071, 9.464], [-2.03, 7.539, 9.541], [-2.354, 2.045, 9.671], [-4.219, 11.024, 10.149], [1.357, 4.849, 11.01], [-3.739, 6.16, 11.322], [-4.902, 8.505, 11.333], [-1.221, 5.166, 11.485], [-5.084, 4.074, 11.574], [-0.657, 1.482, 11.624], [-6.702, 6.172, 12.216], [-2.728, 3.302, 12.262], [-1.123, 7.617, 12.641], [-5.15, 10.683, 12.746], [1.374, 6.8, 13.008], [-2.829, 9.705, 13.04], [1.62, 2.772, 13.195], [-2.563, 5.758, 13.5], [0.002, 4.773, 13.785], [-4.182, 7.748, 13.789], [-0.529, 1.799, 14.254], [-4.717, 4.744, 14.275], [-6.33, 6.773, 14.658], [-2.149, 3.766, 14.693], [-1.871, 8.623, 14.938], [2.31, 5.707, 14.953], [0.551, 7.766, 15.346], [-3.595, 10.731, 15.345], [-6.26, 9.228, 15.786], [-2.079, 6.271, 15.896], [0.34, 5.406, 16.248], [-3.837, 8.368, 16.26], [0.636, 1.398, 16.528], [-3.551, 4.345, 16.548], [-0.988, 3.385, 16.951], [-5.163, 6.346, 16.95], [2.655, 6.298, 17.429], [-1.524, 9.253, 17.428], [1.023, 8.294, 17.831], [-3.142, 11.25, 17.832], [1.324, 4.269, 18.096], [-2.852, 7.25, 18.148], [-0.429, 6.37, 18.523], [-4.606, 9.326, 18.524], [-7.242, 7.82, 19.009], [-3.069, 4.872, 19.024], [-0.649, 4.013, 19.428], [-4.818, 6.96, 19.435], [3.827, 5.897, 19.699], [-0.362, 8.859, 19.712], [-1.983, 1.983, 20.094], [-6.149, 4.949, 20.123], [1.656, 4.91, 20.557], [-2.508, 7.849, 20.64], [0.005, 6.909, 20.996], [-4.116, 9.839, 20.991], [0.358, 2.879, 21.279], [-3.829, 5.827, 21.321], [-1.4, 4.971, 21.722], [-5.583, 7.915, 21.701]]}, "structure_relaxed_in_r2scan": {"lattice_angstrom": [[4.176, 5.905, 0.0], [-8.351, 5.905, 0.0], [3.441, -3.79, 38.152]], "species": ["Ti", "Ti", "Si", "Si", "Si", "Si", "Ti", "Ti", "Ti", "Ti", "Si", "Ga", "Si", "Si", "Ti", "Ti", "Ti", "Ti", "As", "Ga", "Sb", "Sb", "Ga", "Sb", "As", "As", "Ga", "As", "Ga", "Ga", "Ga", "Ga", "Ga", "Sb", "Sb", "Sb", "As", "Ga", "As", "Ga", "As", "Ga", "Ga", "Sb", "Ga", "Sb", "Ga", "Sb", "As", "Ga", "As", "Ga", "As", "Ga", "Ga", "Sb", "Ga", "Sb", "Ga", "Sb", "As", "Ga", "As", "Ga", "As", "Ga", "Ga", "Sb", "Ga", "Sb", "Ga", "Sb", "As", "As", "Ga", "Ga", "Ga", "As", "Ga", "Ga", "Sb", "Sb", "Sb", "Ga", "Ga", "Ti", "Ga", "As", "As", "Ga", "Ti", "Ti", "Ti", "Ti", "Si", "Si", "Si", "Si", "Ti", "Ti", "Ti", "Ti", "Si", "Si", "Si", "Si", "Ti", "Ti", "Ti", "Ti", "Si", "Si", "Si", "Si", "Ti", "Ti", "Ti", "Ti", "Si", "Si", "Si", "Si", "Ti", "Ti", "Ti", "Ti", "Si", "Si", "Si", "Si", "Ti", "Ti", "Ti", "Ti", "Si", "Si", "Si", "Si", "Ti", "Ti"], "cartesian_positions_angstrom": [[-3.346, 4.229, -15.971], [-7.561, 7.195, -15.93], [-5.098, 6.325, -15.577], [-0.932, 3.357, -15.529], [-0.663, 8.183, -15.352], [-4.834, 11.143, -15.168], [-2.248, 10.184, -15.017], [1.87, 7.266, -14.861], [-2.772, 7.191, -14.358], [1.303, 4.313, -14.323], [-0.277, 6.322, -13.956], [-4.546, 9.152, -13.699], [-4.171, 5.185, -13.66], [0.007, 2.29, -13.547], [-6.011, 7.043, -13.359], [-1.741, 4.406, -13.369], [-0.376, 8.736, -12.943], [-4.492, 11.685, -12.566], [-2.486, 10.157, -12.52], [0.972, 5.087, -11.768], [-2.129, 1.987, -11.796], [-1.853, 6.869, -11.469], [-4.395, 6.062, -11.27], [-6.949, 7.314, -10.923], [-4.244, 10.373, -9.605], [-4.244, 4.422, -9.382], [-2.186, 8.907, -9.498], [0.132, 4.567, -9.35], [-1.995, 3.252, -9.423], [-6.237, 9.053, -9.078], [-4.198, 11.604, -7.402], [-4.162, 5.773, -7.29], [0.042, 5.899, -7.262], [-2.102, 7.393, -7.329], [2.154, 7.441, -7.378], [-6.277, 7.28, -7.199], [-4.176, 4.429, -5.22], [-2.088, 8.96, -5.22], [-4.176, 10.334, -5.22], [2.088, 3.055, -5.22], [0.0, 4.429, -5.22], [-2.088, 3.055, -5.22], [-4.176, 5.803, -3.132], [-2.088, 7.381, -3.132], [-4.176, 11.708, -3.132], [-6.264, 7.381, -3.132], [0.0, 5.803, -3.132], [2.088, 7.381, -3.132], [-4.176, 4.429, -1.044], [-2.088, 8.96, -1.044], [-4.176, 10.334, -1.044], [2.088, 3.055, -1.044], [0.0, 4.429, -1.044], [-2.088, 3.055, -1.044], [-4.176, 5.803, 1.044], [-2.088, 7.381, 1.044], [-4.176, 11.708, 1.044], [-6.264, 7.381, 1.044], [0.0, 5.803, 1.044], [2.088, 7.381, 1.044], [-4.176, 4.429, 3.132], [-2.088, 8.96, 3.132], [-4.176, 10.334, 3.132], [2.088, 3.055, 3.132], [0.0, 4.429, 3.132], [-2.088, 3.055, 3.132], [-4.176, 5.803, 5.22], [-2.088, 7.381, 5.22], [-4.176, 11.708, 5.22], [-6.264, 7.381, 5.22], [0.0, 5.803, 5.22], [2.088, 7.381, 5.22], [-4.165, 4.202, 7.007], [0.114, 4.436, 7.227], [-1.938, 3.068, 7.3], [-2.233, 8.967, 7.339], [-6.187, 8.906, 7.382], [-4.23, 10.432, 7.525], [-4.021, 5.528, 8.936], [0.14, 6.006, 9.12], [-6.203, 7.082, 9.453], [-2.017, 7.515, 9.518], [-2.36, 2.136, 9.702], [-4.158, 10.968, 10.172], [1.341, 4.833, 11.005], [-3.735, 6.195, 11.304], [-4.927, 8.499, 11.313], [-1.215, 5.229, 11.53], [-5.057, 4.098, 11.603], [-0.634, 1.432, 11.596], [-6.668, 6.185, 12.226], [-2.699, 3.335, 12.258], [-1.092, 7.65, 12.614], [-5.181, 10.702, 12.754], [1.403, 6.818, 13.004], [-2.831, 9.721, 13.027], [1.63, 2.777, 13.201], [-2.558, 5.78, 13.498], [0.009, 4.777, 13.791], [-4.184, 7.76, 13.759], [-0.526, 1.827, 14.233], [-4.726, 4.772, 14.27], [-6.33, 6.788, 14.66], [-2.155, 3.79, 14.7], [-1.873, 8.636, 14.932], [2.306, 5.726, 14.949], [0.546, 7.769, 15.346], [-3.608, 10.737, 15.342], [-6.26, 9.239, 15.786], [-2.063, 6.276, 15.887], [0.345, 5.402, 16.256], [-3.837, 8.361, 16.25], [0.628, 1.39, 16.522], [-3.554, 4.342, 16.548], [-0.998, 3.373, 16.951], [-5.176, 6.333, 16.937], [2.64, 6.301, 17.436], [-1.535, 9.246, 17.427], [1.005, 8.289, 17.836], [-3.157, 11.242, 17.833], [1.313, 4.258, 18.102], [-2.872, 7.232, 18.141], [-0.452, 6.346, 18.528], [-4.624, 9.301, 18.521], [-7.258, 7.801, 19.007], [-3.085, 4.848, 19.029], [-0.663, 3.974, 19.429], [-4.834, 6.922, 19.431], [3.803, 5.866, 19.699], [-0.39, 8.823, 19.712], [-2.017, 1.946, 20.105], [-6.178, 4.9, 20.119], [1.623, 4.879, 20.575], [-2.542, 7.81, 20.645], [-0.039, 6.879, 21.003], [-4.154, 9.799, 20.985], [0.309, 2.836, 21.294], [-3.867, 5.78, 21.327], [-1.438, 4.92, 21.73], [-5.63, 7.861, 21.696]]}}, {"contact_face": "(100)", "contact_strains_percent": [-3.4, -6.1], "area_angstrom2": 49.3, "formula": "As13Ga23Sb12Si18Ti24", "electron_barrier_eV": -0.01, "hole_barrier_eV": 0.42, "interface_energy_J_per_m2": 0.92, "rough_electron_barriers_at_the_semiconductors_upper_and_lower_faces_from_the_field_in_its_middle_eV": [0.07, -0.09], "k_mesh": [4, 4, 1], "largest_force_eV_per_angstrom": 0.106, "relaxation_settled": true, "thickest_mixed_layer_angstrom": 0.0, "contact_atoms": 42, "contact_atoms_over_3.6_angstrom_from_the_semiconductors": 28, "structure_from_the_learned_potential": {"lattice_angstrom": [[0.0, 5.905, 0.0], [-8.351, 0.0, 0.0], [-3.94, 1.665, 36.418]], "species": ["Si", "Si", "Si", "Si", "Si", "Si", "Ti", "Ti", "Ti", "Ti", "Ti", "Ti", "As", "As", "Sb", "Ga", "Ga", "Sb", "As", "Ga", "As", "Ga", "Ga", "Ga", "Sb", "Sb", "As", "Ga", "As", "Ga", "Ga", "Sb", "Ga", "Sb", "As", "Ga", "As", "Ga", "Ga", "Sb", "Ga", "Sb", "As", "Ga", "As", "Ga", "Ga", "Sb", "Ga", "Sb", "As", "As", "Ga", "Ga", "Ga", "Sb", "Ga", "Sb", "Ga", "As", "Ti", "Ti", "Ti", "Ti", "Ti", "Ti", "Si", "Si", "Si", "Si", "Si", "Si", "Ti", "Ti", "Ti", "Ti", "Ti", "Ti", "Si", "Si", "Si", "Si", "Si", "Si", "Ti", "Ti", "Ti", "Ti", "Ti", "Ti"], "cartesian_positions_angstrom": [[-8.315, 2.526, -16.137], [-5.498, 4.515, -16.119], [-2.758, 0.573, -16.099], [-3.278, 4.316, -15.501], [-0.53, 6.28, -15.493], [-6.088, 2.338, -15.488], [-7.528, 4.409, -14.7], [-1.994, 2.429, -14.639], [-4.753, 0.479, -14.562], [-4.728, 3.436, -13.692], [-1.974, 5.395, -13.626], [-7.58, 1.436, -13.64], [-0.551, 3.422, -12.801], [-6.21, 5.261, -12.665], [-2.886, 1.756, -12.065], [-3.791, 5.013, -11.67], [-0.201, 5.664, -11.563], [-5.832, 2.01, -11.605], [-0.045, 4.435, -9.387], [-2.142, 2.985, -9.548], [-4.138, 4.471, -9.281], [-6.245, 3.177, -9.275], [-0.023, 5.783, -7.292], [-4.137, 5.869, -7.243], [-2.056, 1.505, -7.36], [-6.281, 1.459, -7.307], [-4.176, 4.429, -5.22], [-6.264, 3.055, -5.22], [-8.351, 4.429, -5.22], [-2.088, 3.055, -5.22], [-4.176, 5.803, -3.132], [-6.264, 1.476, -3.132], [-8.351, 5.803, -3.132], [-2.088, 1.476, -3.132], [-4.176, 4.429, -1.044], [-6.264, 3.055, -1.044], [-8.351, 4.429, -1.044], [-2.088, 3.055, -1.044], [-4.176, 5.803, 1.044], [-6.264, 1.476, 1.044], [-8.351, 5.803, 1.044], [-2.088, 1.476, 1.044], [-4.176, 4.429, 3.132], [-6.264, 3.055, 3.132], [-8.351, 4.429, 3.132], [-2.088, 3.055, 3.132], [-4.176, 5.803, 5.22], [-6.264, 1.476, 5.22], [-8.351, 5.803, 5.22], [-2.088, 1.476, 5.22], [-4.147, 4.332, 7.233], [-0.019, 4.496, 7.282], [-6.282, 3.109, 7.233], [-2.019, 3.022, 7.369], [-0.637, 5.518, 9.527], [-6.014, 1.726, 9.467], [-4.164, 4.866, 9.62], [-1.318, 2.8, 10.113], [-3.59, 1.286, 10.484], [-6.632, 4.96, 10.632], [-7.937, 1.102, 11.541], [-2.423, 5.061, 11.603], [-5.205, 3.178, 11.655], [-5.207, 0.213, 12.528], [-8.078, 4.056, 12.507], [-2.46, 2.162, 12.617], [-1.108, 0.28, 13.406], [-6.703, 2.24, 13.427], [-3.905, 4.242, 13.469], [-7.238, 5.956, 14.013], [-4.474, 2.059, 14.064], [-1.674, 4.024, 14.059], [-5.922, 4.097, 14.996], [-3.118, 0.177, 15.0], [-0.348, 2.12, 14.989], [-5.919, 1.134, 15.92], [-3.123, 3.113, 15.929], [-0.335, 5.082, 15.922], [-4.452, 4.989, 16.877], [-1.664, 1.053, 16.884], [-7.24, 3.018, 16.871], [-6.688, 5.193, 17.475], [-3.905, 1.262, 17.471], [-1.119, 3.232, 17.478], [-5.243, 3.13, 18.427], [-2.443, 5.108, 18.43], [-8.007, 1.172, 18.424], [-5.229, 0.185, 19.353], [-2.445, 2.145, 19.365], [-8.015, 4.121, 19.364]]}, "structure_relaxed_in_r2scan": {"lattice_angstrom": [[0.0, 5.905, 0.0], [-8.351, 0.0, 0.0], [-3.915, 1.653, 36.405]], "species": ["Si", "Si", "Si", "Si", "Si", "Si", "Ti", "Ti", "Ti", "Ti", "Ti", "Ti", "As", "As", "Sb", "Ga", "Ga", "Sb", "As", "Ga", "As", "Ga", "Ga", "Ga", "Sb", "Sb", "As", "Ga", "As", "Ga", "Ga", "Sb", "Ga", "Sb", "As", "Ga", "As", "Ga", "Ga", "Sb", "Ga", "Sb", "As", "Ga", "As", "Ga", "Ga", "Sb", "Ga", "Sb", "As", "As", "Ga", "Ga", "Ga", "Sb", "Ga", "Sb", "Ga", "As", "Ti", "Ti", "Ti", "Ti", "Ti", "Ti", "Si", "Si", "Si", "Si", "Si", "Si", "Ti", "Ti", "Ti", "Ti", "Ti", "Ti", "Si", "Si", "Si", "Si", "Si", "Si", "Ti", "Ti", "Ti", "Ti", "Ti", "Ti"], "cartesian_positions_angstrom": [[-8.326, 2.544, -16.163], [-5.527, 4.529, -16.147], [-2.771, 0.589, -16.119], [-3.312, 4.346, -15.504], [-0.559, 6.314, -15.49], [-6.116, 2.376, -15.488], [-7.573, 4.434, -14.709], [-2.005, 2.466, -14.652], [-4.792, 0.503, -14.637], [-4.735, 3.455, -13.677], [-1.992, 5.399, -13.612], [-7.579, 1.462, -13.642], [-0.569, 3.425, -12.775], [-6.196, 5.273, -12.7], [-2.9, 1.792, -12.023], [-3.778, 5.04, -11.667], [-0.221, 5.697, -11.576], [-5.804, 1.974, -11.594], [-0.019, 4.418, -9.403], [-2.129, 2.986, -9.54], [-4.128, 4.465, -9.273], [-6.219, 3.15, -9.256], [-0.013, 5.761, -7.308], [-4.127, 5.861, -7.242], [-2.041, 1.495, -7.362], [-6.275, 1.446, -7.297], [-4.176, 4.429, -5.22], [-6.264, 3.055, -5.22], [-8.351, 4.429, -5.22], [-2.088, 3.055, -5.22], [-4.176, 5.803, -3.132], [-6.264, 1.476, -3.132], [-8.351, 5.803, -3.132], [-2.088, 1.476, -3.132], [-4.176, 4.429, -1.044], [-6.264, 3.055, -1.044], [-8.351, 4.429, -1.044], [-2.088, 3.055, -1.044], [-4.176, 5.803, 1.044], [-6.264, 1.476, 1.044], [-8.351, 5.803, 1.044], [-2.088, 1.476, 1.044], [-4.176, 4.429, 3.132], [-6.264, 3.055, 3.132], [-8.351, 4.429, 3.132], [-2.088, 3.055, 3.132], [-4.176, 5.803, 5.22], [-6.264, 1.476, 5.22], [-8.351, 5.803, 5.22], [-2.088, 1.476, 5.22], [-4.164, 4.334, 7.218], [-0.031, 4.507, 7.3], [-6.301, 3.104, 7.23], [-2.029, 3.013, 7.384], [-0.716, 5.581, 9.555], [-6.004, 1.735, 9.485], [-4.099, 4.859, 9.606], [-1.306, 2.822, 10.136], [-3.566, 1.279, 10.45], [-6.626, 4.984, 10.633], [-7.921, 1.138, 11.531], [-2.443, 5.063, 11.604], [-5.174, 3.217, 11.632], [-5.204, 0.211, 12.588], [-8.066, 4.09, 12.526], [-2.488, 2.162, 12.637], [-1.1, 0.287, 13.389], [-6.684, 2.256, 13.408], [-3.893, 4.24, 13.489], [-7.24, 5.986, 14.043], [-4.479, 2.071, 14.094], [-1.673, 4.042, 14.075], [-5.928, 4.12, 14.984], [-3.109, 0.197, 14.982], [-0.346, 2.141, 14.96], [-5.922, 1.152, 15.952], [-3.12, 3.133, 15.954], [-0.335, 5.101, 15.942], [-4.455, 5.01, 16.864], [-1.664, 1.074, 16.865], [-7.247, 3.035, 16.861], [-6.685, 5.201, 17.476], [-3.9, 1.276, 17.468], [-1.119, 3.244, 17.478], [-5.24, 3.145, 18.392], [-2.441, 5.126, 18.387], [-8.004, 1.18, 18.387], [-5.222, 0.189, 19.355], [-2.441, 2.148, 19.375], [-8.012, 4.124, 19.368]]}}], "notes_on_the_results": {"notes": ["in cell 3 the two interfaces together are rich in the semiconductor's anions, as the search could choose among a face's endings and add atoms; a real contact with fewer to draw on could have another barrier", "at electron barriers under 0.19 eV the Fermi level is inside r²SCAN's own conduction band, whose electrons may hold the barrier up", "the search could add or remove atoms at the chemical potentials given, as if from a reservoir, and the interface energy includes what that gained; had the two crystals been their only source, with pure elements left over or the alloy's proportions shifted, the same cells would give 1.70 J/m², or less if those elements reacted in turn"]}, "run_times": ["structure search with the learned potential PET-MAD, 3 runs (90 to 164 atoms): 555 to 805 s each on 16 vCPUs (AMD EPYC, Intel Xeon).", "r²SCAN relaxation in our DFT code, 3 runs (90 to 164 atoms): 57 to 196 s each on 16 vCPUs (AMD EPYC).", "r²SCAN single point in our DFT code (164 atoms): 500 s on 60 vCPUs (Intel Xeon).", "r²SCAN single point in our DFT code, 2 runs (90 to 140 atoms): 116 to 195 s each on 16 vCPUs (AMD EPYC, Intel Xeon)."]}